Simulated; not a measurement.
{"formula": "Ce2MnO2S2", "space_group": "C2/m", "property": "magnetic ground state among collinear orders", "method": {"name": "r²SCAN", "program": "dft", "known_error": "On compounds of Ce, Yb and the actinides in our tests, it told rightly whether a magnet has a net moment or is an antiferromagnet in 29 of 41, and gave moments to 30 of 43 that have no magnetic order. Its competing phases and elements may have used any of our builds. Put on one zero, their energies agreed within 0.13 meV per atom in nine of ten, but about one magnetic run in fifty ended in another state."}, "notes": ["The moments are spins alone, and a site's is that within a sphere whose radius is about 0.4 of its atom's shortest bond.", "r²SCAN leaves the 4f electron of trivalent Ce at the Fermi level, which can make an insulator a metal. A partly filled 4f shell has several states in r²SCAN, and a calculation can end in one that is up to 0.1 eV per atom above the lowest.", "Beside the open 4f shell of trivalent Ce, Eu or Yb, the gap in r²SCAN usually opens at the 4f levels, and was 4 to 8 times too narrow in our tests on five oxides.", "The moment on Ce is the spin alone, without the orbital moment, which opposes the spin and is usually larger."], "caution": "Some of these results are doubtful; see the notes after them.", "values": {"magnetic_order": "antiferromagnetic", "kind_of_order_is_decided_in_this_method": true, "net_moment_μB_per_formula_unit": 0.0, "site_moments_μB": {"Ce": [0.93, -0.93], "Mn": [3.9, -3.9], "O": [0.04, -0.04]}, "list_of_orders": [{"order": "the ground state's order (spins opposed in all of the Mn–Mn pairs at 3.86 Å, half at 6.03 Å, half at 6.50 Å, none at 6.89 Å, all of the Ce–Mn pairs at 3.54 Å and half at 3.57 Å)", "energy_meV_per_magnetic_atom": -1.7}, {"order": "parallel spins", "energy_meV_per_magnetic_atom": 0}, {"order": "spins opposed in all of the Mn–Mn pairs at 3.86 Å, half at 6.03 Å, half at 6.50 Å, all at 6.89 Å, none of the Ce–Mn pairs at 3.54 Å and half at 3.57 Å", "energy_meV_per_magnetic_atom": 0.3}, {"order": "Ce opposed to Mn (spins opposed in none of the Mn–Mn pairs at 3.86 Å, none at 6.03 Å, none at 6.50 Å, none at 6.89 Å, all of the Ce–Mn pairs at 3.54 Å and all at 3.57 Å)", "energy_meV_per_magnetic_atom": 8.2}]}, "structure": {"cell": {"a": 11.434, "b": 3.862, "c": 6.88, "beta": 121.89}, "sites": [["Ce", "4i", 0.1903, 0, 0.7293], ["Mn", "2a", 0, 0, 0], ["O", "4i", 0.1968, 0, 0.0829], ["S", "4i", 0.4385, 0, 0.6808]], "relaxed_in": "r²SCAN", "starting_structure": "a calculated one from the Alexandria database"}, "ground_state": {"method": "r²SCAN", "program": "dft", "energy_above_hull_meV_per_atom": 55}, "notes_on_the_results": {"notes": ["By their coarse meshes of k-points, the list's energies can be several meV off.", "Mn spins are opposed in all of the Mn–Mn pairs at 3.86 Å. Ce spins are opposed in half of the Ce–Ce pairs at 3.75 Å and in none at 3.79 Å.", "This is the lowest state found from 13 collinear starts. The list's distances and energies, per Ce or Mn atom, are from rougher runs with fewer k-points, on the structure relaxed from parallel spins. With the two compared states relaxed and with the full k-points, this state lies 1.8 meV per Ce or Mn atom below parallel spins. The list leaves out further states, from +0.6 up."]}}